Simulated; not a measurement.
{"formula": "Cs2SiTeSeS", "space_group": "C2/m", "property": "spin–orbit splittings at the band edges", "method": {"name": "r²SCAN with spin–orbit coupling", "program": "dft", "known_error": "In our tests on 11 semiconductors with no atom heavier than tellurium, r²SCAN's split-off energies were typically 5% under the measured ones (in Carrier and Wei, arXiv:cond-mat/0403409), while its gaps are usually too narrow, and its spin splittings have had only one test against measurement (Sakano et al., arXiv:1205.3005)."}, "notes": ["The bands, and so the gap, were made self-consistent with spin–orbit coupling, with no atom moved.", "The crystal has an inversion, which with time reversal keeps every level twofold, so no band's spins are split.", "Coordinates of k are in the reciprocal axes of the conventional cell.", "The remaining notes are on the crystal's structure and ground state.", "The gap in r²SCAN+rVV10 is typically 20 to 30% too narrow, by our tests."], "values": {"r²SCAN_gap_without_the_coupling_eV": 2.51, "r²SCAN_gap_with_the_coupling_eV": 2.44, "valence_top_at": "zone-boundary point k = (1, 0, 0)", "conduction_bottom_at": "zone-boundary point k = (1, 0, −0.5)", "valence_spin_splitting_meV": 0, "valence_spin_splitting_coefficient_α_eV_Å": 0, "conduction_spin_splitting_meV": 0, "conduction_spin_splitting_coefficient_α_eV_Å": 0}, "structure": {"cell": {"a": 14.337, "b": 7.462, "c": 10.427, "beta": 126.07}, "sites": [["Cs", "4i", 0.0716, 0, 0.3494], ["Cs", "4i", 0.2699, 0, 0.1609], ["Si", "4i", 0.3929, 0, 0.8323], ["Te", "4i", 0.4024, 0, 0.6045], ["Se", "4i", 0.2174, 0, 0.7749], ["S", "4g", 0, 0.2827, 0]], "relaxed_in": "r²SCAN+rVV10", "starting_structure": "a calculated one from the Open Quantum Materials Database"}, "ground_state": {"method": "r²SCAN+rVV10", "program": "dft", "energy_above_hull_meV_per_atom": 1, "magnetic_order": "none"}, "notes_on_the_results": {"notes": ["Without the coupling, the valence edge at the zone-boundary point k = (1, 0, 0) has three levels within 424 meV. With it, the second pair of levels there lies 245 meV lower than the first, and the third 565 meV lower. The closest fit to one threefold level has a split-off energy of 336 meV. That doesn't count as a value, since levels so far apart may be unrelated, and fit by chance.", "Without the coupling, the conduction edge isn't a threefold level that lies clear of the other bands, so it gets no split-off energy."]}, "run_times": {"this_property": ["r²SCAN single point, 2 runs (12 atoms): 15 s (24 k-points) and 35 s (96 k-points) on 4 vCPUs (Intel Xeon).", "r²SCAN single point with band energies (12 atoms, 24 k-points, bands at 65 k-points): 22 s on 16 vCPUs (Intel Xeon).", "r²SCAN single point with band energies, 2 runs (12 atoms, 24 k-points): 20 s (bands at 11 k-points) and 33 s (bands at 32 k-points) on 4 vCPUs (Intel Xeon).", "r²SCAN+SOC single point with band energies (12 atoms, 24 k-points, with a search for the band edges over many further k-points): 35 s on 16 vCPUs (Intel Xeon).", "Together these used 22 vCPU-minutes."]}}